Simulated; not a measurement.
{"formula": "C12H14N2O2S", "space_group": "P2_1", "property": "spin–orbit splittings at the band edges", "method": {"name": "r²SCAN with spin–orbit coupling", "program": "dft", "known_error": "In our tests on 11 semiconductors with no atom heavier than tellurium, r²SCAN's split-off energies were typically 5% under the measured ones (in Carrier and Wei, arXiv:cond-mat/0403409), while its gaps are usually too narrow, and its spin splittings have had only one test against measurement (Sakano et al., arXiv:1205.3005)."}, "notes": ["The bands, and so the gap, were made self-consistent with spin–orbit coupling, with no atom moved.", "Coordinates of k are in the reciprocal axes of the conventional cell.", "The remaining notes are on the crystal's structure and ground state.", "In a crystal of molecules, the gap in r²SCAN+rVV10 was typically 35 to 45% narrower than by G₀W₀ in our tests."], "structure": {"cell": {"a": 6.531, "b": 4.697, "c": 17.979, "beta": 91.39}, "sites": [["C", "2a", 0.0344, 0.0068, 0.4021], ["C", "2a", 0.0601, 0.795, 0.349], ["C", "2a", 0.0842, 0.6528, 0.1295], ["C", "2a", 0.1527, 0.5, 0.0601], ["C", "2a", 0.2012, 0.0985, 0.4452], ["C", "2a", 0.2526, 0.6765, 0.338], ["C", "2a", 0.2791, 0.4425, 0.282], ["C", "2a", 0.2912, 0.7457, 0.1647], ["C", "2a", 0.3941, 0.9814, 0.4343], ["C", "2a", 0.4199, 0.7721, 0.3808], ["C", "2a", 0.4475, 0.9189, 0.8117], ["C", "2a", 0.4374, 0.7451, 0.0977], ["H", "2a", -0.0003, 0.5128, 0.1666], ["H", "2a", 0.0363, 0.4887, 0.0159], ["H", "2a", 0.0702, 0.2184, 0.6841], ["H", "2a", 0.1052, 0.4718, 0.8499], ["H", "2a", 0.1152, 0.6026, 0.5909], ["H", "2a", 0.1289, 0.3538, 0.2666], ["H", "2a", 0.1808, 0.2632, 0.4866], ["H", "2a", 0.2066, 0.2846, 0.0733], ["H", "2a", 0.2785, 0.9515, 0.1925], ["H", "2a", 0.2893, -0.013, 0.9087], ["H", "2a", 0.3731, 0.2716, 0.3057], ["H", "2a", 0.4301, 0.1795, 0.6278], ["H", "2a", 0.524, 0.0548, 0.4678], ["H", "2a", 0.4838, 0.4435, 0.9146], ["O", "2a", 0.0341, 0.3918, 0.8926], ["O", "2a", 0.3179, 0.6727, 0.034], ["N", "2a", 0.3805, 0.5348, 0.2151], ["N", "2a", 0.4175, 0.0246, 0.8803], ["S", "2a", 0.2953, 0.6837, 0.7658]], "relaxed_in": "r²SCAN+rVV10", "starting_structure": "a measured one from the Crystallography Open Database"}, "values": {"r²SCAN_gap_without_the_coupling_eV": 3.85, "r²SCAN_gap_with_the_coupling_eV": 3.85, "valence_top_at": "near k = (0, 0.42, 0.5)", "conduction_bottom_at": "zone-boundary point k = (0.5, 0, 0)", "valence_spin_splitting_meV": 9, "conduction_spin_splitting_meV": 0, "conduction_spin_splitting_coefficient_α_eV_Å": "under 0.05"}, "ground_state": {"method": "r²SCAN+rVV10", "program": "dft", "energy_above_hull_meV_per_atom": 193, "magnetic_order": "none"}, "notes_on_the_results": {"notes": ["Without the coupling, neither edge is a threefold level that lies clear of the other bands, so no split-off energy is given.", "Spins at the valence edge: the next level's spin isn't opposed to the edge's. The edge and the nearest level with an opposed spin lie 9.3 meV apart. The edge lies 0.111 Å⁻¹ from the zone-boundary point k = (0, 0.5, 0.5), where time reversal makes them meet, and 5.0 meV higher than the band there. At that point the level is fourfold, or nearly, so no one linear coefficient describes it.", "Spins at the conduction edge: the band's two branches lie within 1 meV of each other. Near the zone-boundary point k = (0.5, 0, 0) they have no splitting that is linear in k, or one with a coefficient under 0.05 eV Å."]}, "run_times": {"this_property": ["r²SCAN single point, 2 runs (62 atoms): 15 s (18 k-points) and 25 s (80 k-points) on 16 vCPUs (Intel Xeon).", "r²SCAN single point with band energies, 3 runs (62 atoms, 18 k-points): from 25 s (bands at 22 k-points) to 42 s (bands at 51 k-points) on 16 vCPUs (Intel Xeon), summing to 95 s.", "r²SCAN+SOC single point with band energies (62 atoms, 18 k-points, with a search for the band edges over many further k-points): 2.2 min on 16 vCPUs (Intel Xeon).", "Together these used 71 vCPU-minutes."]}}